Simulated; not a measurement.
{"formula": "Li2AgBiF6", "space_group": "R3", "property": "refractive index and optical absorption", "method": {"name": "r²SCAN with spin–orbit coupling, by independent particles, with the shift that would give HSE06's gap without the coupling, and without excitons, local fields or phonons", "program": "dft", "known_error": "In our tests it missed 15 measured gaps of compounds of Tl, Pb or Bi by 0.4 eV on average, mostly too low, and eight refractive indices were 4% too high."}, "notes": ["Each transition is smeared by 0.1 eV, which limits how well an onset is placed.", "The remaining notes are on the crystal's structure and ground state.", "r²SCAN puts Cu's and Ag's filled d levels too high, so such a compound's gap is typically 1 to 2 eV too narrow, and can close.", "With spin–orbit coupling a gap in r²SCAN is usually too narrow, so it needn't be nearer the real one than the gap without."], "structure": {"cell": {"a": 5.52, "c": 13.46}, "sites": [["Li", "3a", 0, 0, 0], ["Li", "3a", 0, 0, 0.487], ["Ag", "3a", 0, 0, 0.2332], ["Bi", "3a", 0, 0, 0.7156], ["F", "9b", -0.0012, 0.5864, 0.7493], ["F", "9b", 0.0247, 0.442, 0.2608]], "relaxed_in": "r²SCAN", "starting_structure": "a calculated one from the Alexandria database"}, "values": {"refractive_index_at_long_wavelengths": 1.7, "electronic_permittivity": 2.89, "refractive_index_at_589_nm": 1.73, "refractive_index_at_589_nm_by_polarisation": {"across c": 1.74, "along c": 1.71}, "birefringence_at_long_wavelengths": 0.027, "birefringence_at_589_nm": 0.029, "abbe_number": 40, "onset_of_direct_absorption_at_1_per_μm_eV": 4.83, "onset_above_band_gap_eV": 0.12, "onset_of_direct_absorption_at_10_per_μm_eV": 6.15, "direct_absorption_at_589_nm_per_μm": 0, "efficiency_of_an_ideal_solar_cell_0.5_μm_thick_by_direct_absorption_percent": 0.0}, "ground_state": {"method": "r²SCAN", "program": "dft", "energy_above_hull_meV_per_atom": 27, "magnetic_order": "none"}, "notes_on_the_results": {"notes": ["Every transition is moved up by 1.37 eV, which without the coupling would make the least direct gap 5.44 eV, as in HSE06. The coupling narrows r²SCAN's least direct gap by 0.60 eV, to 3.46 eV, which the shift makes 4.83 eV. It narrows r²SCAN's band gap by 0.61 eV, and the same change turns the 5.32 eV in HSE06 into 4.71 eV.", "Up to 12 eV, the mean ε₂, smoothed by 0.1 eV, has peaks of 0.48 at 5.2 eV, 3.5 at 6.5 eV, 4.3 at 8.1 eV and 2.8 at 9.6 eV.", "Without the coupling, by the same functional and shift, absorption would reach 1 per μm at 5.72 eV, which is 0.40 eV above its band gap of 5.32 eV; the index at 589 nm would be 1.70; the Abbe number would be 47.4; a film's efficiency would be 0.0%."]}, "run_times": {"this_property": ["HSE06 single point with band energies (10 atoms, 50 k-points, bands at 3 k-points): 24 s on 16 vCPUs (Intel Xeon).", "r²SCAN+SOC single point with band energies (10 atoms, 4×4×4 k-mesh, with a search for the band edges over many further k-points): 11 s on 16 vCPUs (Intel Xeon).", "r²SCAN+SOC single point with independent-particle optics (10 atoms, 5×5×5 k-mesh, 20×20×20 k-mesh for the optics, 138 bands): 11 min on 16 vCPUs (Intel Xeon).", "r²SCAN single point with independent-particle optics (10 atoms, 5×5×5 k-mesh, 20×20×20 k-mesh for the optics, 69 bands): 3.2 min on 16 vCPUs (Intel Xeon).", "r²SCAN single point with independent-particle optics (10 atoms, 5×5×5 k-mesh, 69 bands, k·p interpolation between the k-points): 32 s on 4 vCPUs (Intel Xeon).", "Together these used 4.0 vCPU-hours."]}}